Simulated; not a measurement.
{"formula": "Zr5CuSb3", "space_group": "P6_3/mcm", "property": "Bader charges", "method": {"name": "r²SCAN, with Bader's analysis of the density", "program": "our DFT code", "known_error": "In our tests on over 100 crystals, our DFT code's and VASP's mean charges of an element differed by 0.01 e in the median, and by about 0.3 e at most, in perchlorates, where our DFT code's match a calculation with all the electrons."}, "notes": ["Sites are numbered by element in the order of the structure's list, and are given only where an element's atoms differ by 0.05 e or more.", "A Bader charge is not an oxidation state: in a salt it's usually smaller, and in an alloy it also counts how the atoms share the space.", "Our own script averages the atoms' charges, and gives any maximum of the density on a bond between two like atoms of a non-metal or metalloid to those atoms.", "Electrons between the atoms, as in an electride, count as an atom's unless the density has a maximum there.", "The values leave out spin–orbit coupling."], "values": {"mean_charges_e": {"Zr": 1.18, "Cu": -1.19, "Sb": -1.57}, "charges_of_unlike_sites_e": {"Zr1": 0.95, "Zr2": 1.34}, "mean_basin_volumes_Å3": {"Zr": 16.2, "Cu": 18.4, "Sb": 29.2}}, "structure": {"cell": {"a": 8.611, "c": 5.823}, "sites": [["Zr", "4d", "1/3", "2/3", 0], ["Zr", "6g", 0.2627, 0, 0.25], ["Cu", "2b", 0, 0, 0], ["Sb", "6g", 0.6145, 0, 0.25]], "relaxed_in": "r²SCAN", "starting_structure": "a calculated one from the Materials Project"}, "ground_state": {"method": "r²SCAN", "program": "our DFT code", "energy_above_hull_meV_per_atom": 0, "magnetic_order": "none"}, "run_times": {"this_property": ["Our DFT code, r²SCAN single point with Bader charges (18 atoms, 324 k-points): 22 s on 16 vCPUs (AMD EPYC)."]}}